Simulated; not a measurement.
{"series": "Nb on Mo in 2H-MoSe₂", "what_changes": "the dopant's concentration, and with it the shape of its ordered array", "about": "These values are gathered from the members' own records, and the series may have further members that aren't given here. A pair of members is compared in the methods that have both. The methods disagree on it if two put it in opposite orders, each by more than any stated margin, and it's otherwise too close to tell if one is within that margin. Signs are counted likewise. A percentage is null where the mean size is within the margin. Agreement between methods doesn't show that they're right.", "quantities": [{"quantity": "free electrons for each dopant, with holes negative", "methods_and_checks": ["Plane-wave PAW calculations in VASP 6.6.1 (our patched build) of ordered supercells with the undoped lattice, on r²SCAN's structures (with rVV10 in a layered host), with no spin–orbit coupling. Our own script unfolds their bands onto the host's."], "members": [{"member": "2% of the Mo sites (3.2×10²⁰ cm⁻³)", "r²SCAN": -1.0, "TASK": -1.0, "LAK": -1.0}, {"member": "3.12% of the Mo sites (5.0×10²⁰ cm⁻³)", "r²SCAN": -1.0, "TASK": -1.0, "LAK": -1.0}, {"member": "4.17% of the Mo sites (6.7×10²⁰ cm⁻³)", "HSE06": -1.0, "r²SCAN": -1.0, "TASK": -1.0, "LAK": -1.0}, {"member": "12.5% of the Mo sites (2.0×10²¹ cm⁻³)", "HSE06": -1.0, "r²SCAN": -1.0, "TASK": -1.0, "LAK": -1.0}], "agreement": {"margin": 0.15, "all methods": {"on_each_member's_sign": {"agree": 4, "disagree": 0}, "on_each_pair's_order": {"agree": 0, "disagree": 0, "too_close_to_tell": 6}}, "TASK against r²SCAN": {"on_each_member's_sign": {"agree": 4, "disagree": 0}, "on_each_pair's_order": {"agree": 0, "disagree": 0, "too_close_to_tell": 6}, "mean_difference": 0.0, "mean_absolute_difference_as_percent_of_the_mean_size": 0.0, "mean_absolute_difference_in_changes_between_members_as_percent_of_their_mean_size": null}, "LAK against r²SCAN": {"on_each_member's_sign": {"agree": 4, "disagree": 0}, "on_each_pair's_order": {"agree": 0, "disagree": 0, "too_close_to_tell": 6}, "mean_difference": 0.0, "mean_absolute_difference_as_percent_of_the_mean_size": 0.0, "mean_absolute_difference_in_changes_between_members_as_percent_of_their_mean_size": null}, "HSE06 against r²SCAN": {"on_each_member's_sign": {"agree": 2, "disagree": 0}, "on_each_pair's_order": {"agree": 0, "disagree": 0, "too_close_to_tell": 1}, "mean_difference": 0.0, "mean_absolute_difference_as_percent_of_the_mean_size": 0.0, "mean_absolute_difference_in_changes_between_members_as_percent_of_their_mean_size": null}}}, {"quantity": "the change in the gap between the host's band edges, at the undoped lattice, in eV", "methods_and_checks": ["Plane-wave PAW calculations in VASP 6.6.1 (our patched build) of ordered supercells with the undoped lattice, on r²SCAN's structures (with rVV10 in a layered host), with no spin–orbit coupling. Our own script unfolds their bands onto the host's. None of these functionals has the carriers' dynamical screening, which narrows a real doped crystal's gap, and only the hybrid has part of their exchange. The gap's narrowing by carriers missed our check: for Si in β-Ga₂O₃ and Zn in GaAs, HSE06 gave only about 12% of that inferred from measurements, and the meta-GGAs about 5%. For 11 isovalent dopants in tetrahedral hosts and In₂O₃, HSE06's change of gap, with the lattice free, always had the measured sign, and a median error of 0.02 eV, or 18% (15 to 34% in the meta-GGAs). It missed our check on the differences between one host's dopants. The array's shape matters. For 147 dopants in two shapes of cell, scaled to one concentration, r²SCAN's change of gap differed by a median of 0.012 eV (28% of it), and for one in ten by over 0.04 eV, or more than its own size. The edges are the host's own, at Γ and at 0.54 of the way from Γ to K, and each is the mean of any states that the dopant splits, at one k-point of the cell. Its own states, a split-off one or another valley may lie further into the gap."], "members": [{"member": "2% of the Mo sites (3.2×10²⁰ cm⁻³)", "r²SCAN": -0.02, "TASK": -0.027, "LAK": -0.023}, {"member": "3.12% of the Mo sites (5.0×10²⁰ cm⁻³)", "r²SCAN": -0.026, "TASK": -0.036, "LAK": -0.031}, {"member": "4.17% of the Mo sites (6.7×10²⁰ cm⁻³)", "HSE06": -0.066, "r²SCAN": -0.031, "TASK": -0.043, "LAK": -0.037}, {"member": "12.5% of the Mo sites (2.0×10²¹ cm⁻³)", "HSE06": -0.16, "r²SCAN": -0.084, "TASK": -0.106, "LAK": -0.093}], "agreement": {"margin": 0.01, "all methods": {"on_each_member's_sign": {"agree": 4, "disagree": 0}, "on_each_pair's_order": {"agree": 4, "disagree": 0, "too_close_to_tell": 2}}, "TASK against r²SCAN": {"on_each_member's_sign": {"agree": 4, "disagree": 0}, "on_each_pair's_order": {"agree": 4, "disagree": 0, "too_close_to_tell": 2}, "mean_difference": -0.0127, "mean_absolute_difference_as_percent_of_the_mean_size": 31.7, "mean_absolute_difference_in_changes_between_members_as_percent_of_their_mean_size": 23.9}, "LAK against r²SCAN": {"on_each_member's_sign": {"agree": 4, "disagree": 0}, "on_each_pair's_order": {"agree": 4, "disagree": 0, "too_close_to_tell": 2}, "mean_difference": -0.00575, "mean_absolute_difference_as_percent_of_the_mean_size": 14.3, "mean_absolute_difference_in_changes_between_members_as_percent_of_their_mean_size": 9.6}, "HSE06 against r²SCAN": {"on_each_member's_sign": {"agree": 2, "disagree": 0}, "on_each_pair's_order": {"agree": 1, "disagree": 0}, "mean_difference": -0.0555, "mean_absolute_difference_as_percent_of_the_mean_size": 96.5, "mean_absolute_difference_in_changes_between_members_as_percent_of_their_mean_size": 77.4}}}, {"quantity": "the change in the gap once the lattice is free, in eV", "methods_and_checks": ["Plane-wave PAW calculations in VASP 6.6.1 (our patched build) of ordered supercells with the undoped lattice, on r²SCAN's structures (with rVV10 in a layered host), with no spin–orbit coupling. Our own script unfolds their bands onto the host's. None of these functionals has the carriers' dynamical screening, which narrows a real doped crystal's gap, and only the hybrid has part of their exchange. The gap's narrowing by carriers missed our check: for Si in β-Ga₂O₃ and Zn in GaAs, HSE06 gave only about 12% of that inferred from measurements, and the meta-GGAs about 5%. For 11 isovalent dopants in tetrahedral hosts and In₂O₃, HSE06's change of gap, with the lattice free, always had the measured sign, and a median error of 0.02 eV, or 18% (15 to 34% in the meta-GGAs). It missed our check on the differences between one host's dopants. The array's shape matters. For 147 dopants in two shapes of cell, scaled to one concentration, r²SCAN's change of gap differed by a median of 0.012 eV (28% of it), and for one in ten by over 0.04 eV, or more than its own size. The edges are the host's own, at Γ and at 0.54 of the way from Γ to K, and each is the mean of any states that the dopant splits, at one k-point of the cell. Its own states, a split-off one or another valley may lie further into the gap. To that is added the undoped host's change of gap, in r²SCAN+rVV10, under the strain that would free the doped cell."], "members": [{"member": "2% of the Mo sites (3.2×10²⁰ cm⁻³)", "r²SCAN": -0.043, "TASK": -0.051, "LAK": -0.047}, {"member": "3.12% of the Mo sites (5.0×10²⁰ cm⁻³)", "r²SCAN": -0.061, "TASK": -0.071, "LAK": -0.065}, {"member": "4.17% of the Mo sites (6.7×10²⁰ cm⁻³)", "HSE06": -0.109, "r²SCAN": -0.074, "TASK": -0.086, "LAK": -0.08}, {"member": "12.5% of the Mo sites (2.0×10²¹ cm⁻³)", "HSE06": -0.226, "r²SCAN": -0.151, "TASK": -0.173, "LAK": -0.159}], "agreement": {"margin": 0.01, "all methods": {"on_each_member's_sign": {"agree": 4, "disagree": 0}, "on_each_pair's_order": {"agree": 6, "disagree": 0}}, "TASK against r²SCAN": {"on_each_member's_sign": {"agree": 4, "disagree": 0}, "on_each_pair's_order": {"agree": 6, "disagree": 0}, "mean_difference": -0.013, "mean_absolute_difference_as_percent_of_the_mean_size": 15.8, "mean_absolute_difference_in_changes_between_members_as_percent_of_their_mean_size": 13.1}, "LAK against r²SCAN": {"on_each_member's_sign": {"agree": 4, "disagree": 0}, "on_each_pair's_order": {"agree": 6, "disagree": 0}, "mean_difference": -0.0055, "mean_absolute_difference_as_percent_of_the_mean_size": 6.7, "mean_absolute_difference_in_changes_between_members_as_percent_of_their_mean_size": 4.2}, "HSE06 against r²SCAN": {"on_each_member's_sign": {"agree": 2, "disagree": 0}, "on_each_pair's_order": {"agree": 1, "disagree": 0}, "mean_difference": -0.055, "mean_absolute_difference_as_percent_of_the_mean_size": 48.9, "mean_absolute_difference_in_changes_between_members_as_percent_of_their_mean_size": 51.9}}}, {"quantity": "the Fermi level's depth into the valence band, in eV", "methods_and_checks": ["Plane-wave PAW calculations in VASP 6.6.1 (our patched build) of ordered supercells with the undoped lattice, on r²SCAN's structures (with rVV10 in a layered host), with no spin–orbit coupling. Our own script unfolds their bands onto the host's. The rise of the absorption edge, or of the Fermi level over the valence edge, missed our check: for 10 donors in oxides and GaN, HSE06's was always above the measured one, by a median of 0.24 eV, or 82%, and the meta-GGAs' by 0.23 to 0.29 eV. It had the right order in 39 of the 41 pairs of one lab's samples that differ by over 0.05 eV. Between two shapes of cell, for 120 donors and acceptors in r²SCAN, the dopant's effect on the Fermi level differed by a median of 0.006 eV (2% of its depth), and for one in ten by over 0.04 eV (9%). Its effect on the mass differed by under 4% of the mass for nine in ten. "], "members": [{"member": "2% of the Mo sites (3.2×10²⁰ cm⁻³)", "r²SCAN": 0.161, "TASK": 0.168, "LAK": 0.163}, {"member": "3.12% of the Mo sites (5.0×10²⁰ cm⁻³)", "r²SCAN": 0.213, "TASK": 0.222, "LAK": 0.216}, {"member": "4.17% of the Mo sites (6.7×10²⁰ cm⁻³)", "HSE06": 0.285, "r²SCAN": 0.25, "TASK": 0.263, "LAK": 0.256}, {"member": "12.5% of the Mo sites (2.0×10²¹ cm⁻³)"}], "agreement": {"margin": 0.03, "all methods": {"on_each_member's_sign": {"agree": 3, "disagree": 0}, "on_each_pair's_order": {"agree": 3, "disagree": 0}}, "TASK against r²SCAN": {"on_each_member's_sign": {"agree": 3, "disagree": 0}, "on_each_pair's_order": {"agree": 3, "disagree": 0}, "mean_difference": 0.00967, "mean_absolute_difference_as_percent_of_the_mean_size": 4.6, "mean_absolute_difference_in_changes_between_members_as_percent_of_their_mean_size": 6.7}, "LAK against r²SCAN": {"on_each_member's_sign": {"agree": 3, "disagree": 0}, "on_each_pair's_order": {"agree": 3, "disagree": 0}, "mean_difference": 0.00367, "mean_absolute_difference_as_percent_of_the_mean_size": 1.8, "mean_absolute_difference_in_changes_between_members_as_percent_of_their_mean_size": 4.5}}}, {"quantity": "the holes' optical mass, in free electron masses", "methods_and_checks": ["Plane-wave PAW calculations in VASP 6.6.1 (our patched build) of ordered supercells with the undoped lattice, on r²SCAN's structures (with rVV10 in a layered host), with no spin–orbit coupling. Our own script unfolds their bands onto the host's. The masses missed our check against measured plasma energies: for 10 pairs of host and dopant, HSE06's median error was 32%, and the meta-GGAs' 19 to 34%. In HSE06, Mo in In₂O₃ got no mass, and counts as a miss. P in Ge was within 1%, Sn in In₂O₃ about 10% too light, C in GaAs 45% too heavy, and Nb in SrTiO₃ 65% too light. Two labs' masses for Al in ZnO themselves differ by a factor of 1.8. Between two shapes of cell, for 120 donors and acceptors in r²SCAN, the dopant's effect on the Fermi level differed by a median of 0.006 eV (2% of its depth), and for one in ten by over 0.04 eV (9%). Its effect on the mass differed by under 4% of the mass for nine in ten."], "members": [{"member": "2% of the Mo sites (3.2×10²⁰ cm⁻³)", "r²SCAN": 0.974, "TASK": 0.924, "LAK": 0.963}, {"member": "3.12% of the Mo sites (5.0×10²⁰ cm⁻³)", "r²SCAN": 0.994, "TASK": 0.945, "LAK": 0.986}, {"member": "4.17% of the Mo sites (6.7×10²⁰ cm⁻³)", "HSE06": 0.899, "r²SCAN": 1.03, "TASK": 0.985, "LAK": 1.02}, {"member": "12.5% of the Mo sites (2.0×10²¹ cm⁻³)", "HSE06": 0.927, "r²SCAN": 0.996, "TASK": 1.04, "LAK": 1.09}], "agreement": {"margin": 0.08, "all methods": {"on_each_member's_sign": {"agree": 4, "disagree": 0}, "on_each_pair's_order": {"agree": 0, "disagree": 0, "too_close_to_tell": 6}}, "TASK against r²SCAN": {"on_each_member's_sign": {"agree": 4, "disagree": 0}, "on_each_pair's_order": {"agree": 0, "disagree": 0, "too_close_to_tell": 6}, "mean_difference": -0.025, "mean_absolute_difference_as_percent_of_the_mean_size": 4.7, "mean_absolute_difference_in_changes_between_members_as_percent_of_their_mean_size": null}, "LAK against r²SCAN": {"on_each_member's_sign": {"agree": 4, "disagree": 0}, "on_each_pair's_order": {"agree": 0, "disagree": 0, "too_close_to_tell": 6}, "mean_difference": 0.0163, "mean_absolute_difference_as_percent_of_the_mean_size": 3.1, "mean_absolute_difference_in_changes_between_members_as_percent_of_their_mean_size": null}, "HSE06 against r²SCAN": {"on_each_member's_sign": {"agree": 2, "disagree": 0}, "on_each_pair's_order": {"agree": 0, "disagree": 0, "too_close_to_tell": 1}, "mean_difference": -0.1, "mean_absolute_difference_as_percent_of_the_mean_size": 9.9, "mean_absolute_difference_in_changes_between_members_as_percent_of_their_mean_size": null}}}, {"quantity": "the holes' optical mass over that of the undoped host's rigid bands with as many, less one, in %"}, {"quantity": "the lattice's mean linear strain over the dopants' density, in Å³", "methods_and_checks": [{"for": ["2% of the Mo sites (3.2×10²⁰ cm⁻³)"], "about": "r²SCAN+rVV10 in VASP 6.6.1 (our patched build): the stress of an ordered supercell, relaxed at the undoped lattice, over the host's stiffness. Against measured lattices, for 17 dopants in Si, Ge, diamond, GaAs, GaSb and two oxides, the median error in the strain over the dopants' density was 0.25 Å³, or 9%, with every sign right, which passed our check. In those oxides, Nb's in SrTiO₃ was 1% too large, and Sn's in In₂O₃ 37% too small. It has no layered host."}, {"for": ["3.12% of the Mo sites (5.0×10²⁰ cm⁻³)", "4.17% of the Mo sites (6.7×10²⁰ cm⁻³)", "12.5% of the Mo sites (2.0×10²¹ cm⁻³)"], "about": "r²SCAN+rVV10 in VASP 6.6.1 (our patched build): the stress of an ordered supercell, relaxed at the undoped lattice, over the host's stiffness. Against measured lattices, for 17 dopants in Si, Ge, diamond, GaAs, GaSb and two oxides, the median error in the strain over the dopants' density was 0.25 Å³, or 9%, with every sign right, which passed our check. In those oxides, Nb's in SrTiO₃ was 1% too large, and Sn's in In₂O₃ 37% too small. It has no layered host. "}], "members": [{"member": "2% of the Mo sites (3.2×10²⁰ cm⁻³)", "r²SCAN+rVV10": -0.76}, {"member": "3.12% of the Mo sites (5.0×10²⁰ cm⁻³)", "r²SCAN+rVV10": -0.61}, {"member": "4.17% of the Mo sites (6.7×10²⁰ cm⁻³)", "r²SCAN+rVV10": -0.39}, {"member": "12.5% of the Mo sites (2.0×10²¹ cm⁻³)", "r²SCAN+rVV10": 0.63}]}, {"quantity": "the strain across c over the dopants' density, in Å³", "methods_and_checks": [{"for": ["2% of the Mo sites (3.2×10²⁰ cm⁻³)"], "about": "r²SCAN+rVV10 in VASP 6.6.1 (our patched build): the stress of an ordered supercell, relaxed at the undoped lattice, over the host's stiffness. Against measured lattices, for 17 dopants in Si, Ge, diamond, GaAs, GaSb and two oxides, the median error in the strain over the dopants' density was 0.25 Å³, or 9%, with every sign right, which passed our check. In those oxides, Nb's in SrTiO₃ was 1% too large, and Sn's in In₂O₃ 37% too small. It has no layered host."}, {"for": ["3.12% of the Mo sites (5.0×10²⁰ cm⁻³)", "4.17% of the Mo sites (6.7×10²⁰ cm⁻³)", "12.5% of the Mo sites (2.0×10²¹ cm⁻³)"], "about": "r²SCAN+rVV10 in VASP 6.6.1 (our patched build): the stress of an ordered supercell, relaxed at the undoped lattice, over the host's stiffness. Against measured lattices, for 17 dopants in Si, Ge, diamond, GaAs, GaSb and two oxides, the median error in the strain over the dopants' density was 0.25 Å³, or 9%, with every sign right, which passed our check. In those oxides, Nb's in SrTiO₃ was 1% too large, and Sn's in In₂O₃ 37% too small. It has no layered host. "}], "members": [{"member": "2% of the Mo sites (3.2×10²⁰ cm⁻³)", "r²SCAN+rVV10": 5.19}, {"member": "3.12% of the Mo sites (5.0×10²⁰ cm⁻³)", "r²SCAN+rVV10": 5.09}, {"member": "4.17% of the Mo sites (6.7×10²⁰ cm⁻³)", "r²SCAN+rVV10": 4.9}, {"member": "12.5% of the Mo sites (2.0×10²¹ cm⁻³)", "r²SCAN+rVV10": 3.64}]}, {"quantity": "the strain along c over the dopants' density, in Å³", "methods_and_checks": [{"for": ["2% of the Mo sites (3.2×10²⁰ cm⁻³)"], "about": "r²SCAN+rVV10 in VASP 6.6.1 (our patched build): the stress of an ordered supercell, relaxed at the undoped lattice, over the host's stiffness. Against measured lattices, for 17 dopants in Si, Ge, diamond, GaAs, GaSb and two oxides, the median error in the strain over the dopants' density was 0.25 Å³, or 9%, with every sign right, which passed our check. In those oxides, Nb's in SrTiO₃ was 1% too large, and Sn's in In₂O₃ 37% too small. It has no layered host."}, {"for": ["3.12% of the Mo sites (5.0×10²⁰ cm⁻³)", "4.17% of the Mo sites (6.7×10²⁰ cm⁻³)", "12.5% of the Mo sites (2.0×10²¹ cm⁻³)"], "about": "r²SCAN+rVV10 in VASP 6.6.1 (our patched build): the stress of an ordered supercell, relaxed at the undoped lattice, over the host's stiffness. Against measured lattices, for 17 dopants in Si, Ge, diamond, GaAs, GaSb and two oxides, the median error in the strain over the dopants' density was 0.25 Å³, or 9%, with every sign right, which passed our check. In those oxides, Nb's in SrTiO₃ was 1% too large, and Sn's in In₂O₃ 37% too small. It has no layered host. "}], "members": [{"member": "2% of the Mo sites (3.2×10²⁰ cm⁻³)", "r²SCAN+rVV10": -12.65}, {"member": "3.12% of the Mo sites (5.0×10²⁰ cm⁻³)", "r²SCAN+rVV10": -12.02}, {"member": "4.17% of the Mo sites (6.7×10²⁰ cm⁻³)", "r²SCAN+rVV10": -10.98}, {"member": "12.5% of the Mo sites (2.0×10²¹ cm⁻³)", "r²SCAN+rVV10": -5.4}]}]}